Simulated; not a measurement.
{"formula": "CaAl4O7", "space_group": "Pmn2_1", "property": "electronic permittivity and Born charges", "method": {"name": "HSE06 perturbation theory, with the ions held, on the structure from r²SCAN", "program": "dft", "known_error": "In our tests of HSE06 on 19 crystals without moments, the electronic permittivity was typically 2% from the measured one, and at worst 35% too low."}, "notes": ["The indices and the reflectance, at normal incidence, hold well below the gap and above the vibrations, and the polarisability is by Clausius and Mossotti's relation. A single permittivity is a mean over directions, and the single index and the reflectance follow from the mean electronic permittivity. The principal indices are listed lowest first, and the birefringence is their spread.", "Tensors have x along a and y in the plane of a and b, and a Born tensor is that of the atom at its site's listed position, with a row for each direction of the field. An element's sites are numbered in the structure's order.", "The structure's stability wasn't tested in HSE06.", "The remaining notes are on the crystal's structure and ground state.", "The gap in r²SCAN is typically 20 to 30% too narrow, by our tests."], "caution": "The crystal's structure or ground state is in some doubt; see the notes after the results.", "values": {"electronic_permittivity": 2.54, "refractive_index": 1.59, "principal_refractive_indices": [1.588, 1.592, 1.604], "birefringence": 0.017, "reflectance_below_the_gap": 0.053, "electronic_polarisability_Å3_per_formula_unit": 12.9, "electronic_permittivity_tensor": [[2.53, 0, 0], [0, 2.57, 0], [0, 0, 2.52]], "born_charges_e": [{"site": "Ca", "mean": 2.43, "tensor": [[2.55, 0, 0], [0, 2.59, 0.05], [0, 0.05, 2.16]]}, {"site": "Al1", "mean": 2.53, "tensor": [[2.53, -0.03, 0.16], [-0.03, 2.55, 0.06], [0.04, 0.03, 2.5]]}, {"site": "Al2", "mean": 2.51, "tensor": [[2.41, 0.03, 0.13], [-0.01, 2.46, -0.02], [0, -0.01, 2.65]]}, {"site": "O1", "mean": -1.81, "tensor": [[-2.24, 0, 0], [0, -1.77, 0.33], [0, 0.29, -1.43]]}, {"site": "O2", "mean": -1.81, "tensor": [[-1.89, 0.17, -0.24], [0.23, -2.14, -0.2], [-0.17, -0.15, -1.39]]}, {"site": "O3", "mean": -1.73, "tensor": [[-1.69, -0.09, -0.24], [-0.1, -1.43, -0.16], [-0.23, -0.17, -2.07]]}, {"site": "O4", "mean": -1.81, "tensor": [[-1.51, -0.31, 0.25], [-0.31, -1.85, -0.1], [0.25, -0.1, -2.06]]}]}, "measured": ["Measured on CaAl4O7 (C2/c): refractive index 1.64 (single crystal, approximate, 0.4% Nd).", "Measured on CaAl4O7 (monoclinic, C2/c): size of the birefringence 0.035 (single crystal, at 589 nm)."], "structure": {"cell": {"a": 12.684, "b": 5.12, "c": 4.906}, "sites": [["Ca", "2a", 0, 0.1583, 0], ["Al", "4b", 0.1191, 0.6723, 0.3609], ["Al", "4b", 0.2487, 0.1747, 0.3476], ["O", "2a", 0, 0.7952, 0.2428], ["O", "4b", 0.1323, 0.3427, 0.2716], ["O", "4b", 0.1339, 0.7286, 0.706], ["O", "4b", 0.2233, 0.8588, 0.2026]], "relaxed_in": "r²SCAN", "starting_structure": "a calculated one from the Alexandria database"}, "ground_state": {"method": "r²SCAN", "program": "dft", "energy_above_hull_meV_per_atom": 113, "magnetic_order": "none"}, "notes_on_the_results": {"notes": ["The remaining notes are on the crystal's structure and ground state.", "In a separate calculation of its elastic constants at 0 K, a strain lowered the structure's energy, so it came out mechanically unstable. These values are for it undistorted.", "Another structure of this formula, a measured one (COD 3500014) in space group C2/c, lies 110 meV per atom below the crystal."]}, "run_times": {"this_property": ["HSE06 single point (24 atoms, 8 k-points): 14 s on 16 vCPUs (Intel Xeon).", "HSE06 DFPT permittivity and Born charges with their ground state (24 atoms, 8 k-points, further k-points of its own for the field's response): 71 s on 16 vCPUs (Intel Xeon).", "Together these used 23 vCPU-minutes."]}}